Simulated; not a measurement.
{"formula": "Sr5PbSe6", "space_group": "C2/m", "property": "refractive index and optical absorption", "method": {"name": "r²SCAN+rVV10 by independent particles, moved to HSE06's gap, without excitons, local fields, phonons or spin–orbit coupling", "program": "dft", "known_error": "In our tests on 54 crystals with direct gaps over 1.2 eV, it missed the refractive index measured below the gap by 3% on average, while Abbe numbers were about a quarter too high, and absorption near the edge was often only half the measured."}, "notes": ["If p, d or f levels of Pb form a band edge, spin–orbit coupling mixes them, which can brighten a weak or forbidden transition, though not one that parity forbids.", "The onsets share the error of HSE06's gap. In our tests on 150 semiconductors to which it gave 1 to 4 eV, HSE06 missed the measured gap by 0.3 eV on average, and was up to about 1 eV too narrow in ionic ones.", "Coordinates of k are in the reciprocal axes of the conventional cell.", "The remaining notes are on the crystal's structure and ground state.", "The gap in r²SCAN+rVV10 is typically 20 to 30% too narrow, by our tests."], "caution": "Some of these results are doubtful; see the notes after them.", "structure": {"cell": {"a": 7.63, "b": 13.215, "c": 7.628, "beta": 109.47}, "sites": [["Sr", "2a", 0, 0, 0], ["Sr", "4g", 0, 0.3346, 0], ["Sr", "4h", 0, 0.167, 0.5], ["Pb", "2d", 0, 0.5, 0.5], ["Se", "4i", 0.2497, 0, 0.7497], ["Se", "8j", 0.2499, 0.1667, 0.2498]], "relaxed_in": "r²SCAN+rVV10", "starting_structure": "a calculated one from the Alexandria database"}, "values": {"refractive_index_at_long_wavelengths": 2.35, "electronic_permittivity": 5.51, "refractive_index_at_589_nm": 2.49, "birefringence_at_long_wavelengths": 0.001, "birefringence_at_589_nm": 0.002, "abbe_number": 13, "onset_of_direct_absorption_at_1_per_μm_eV": 3.66, "onset_above_band_gap_eV": 0.44, "onset_of_direct_absorption_at_10_per_μm_eV": 4.04, "direct_absorption_at_589_nm_per_μm": 0, "efficiency_of_an_ideal_solar_cell_0.5_μm_thick_by_direct_absorption_percent": 0.7}, "ground_state": {"method": "r²SCAN+rVV10", "program": "dft", "energy_above_hull_meV_per_atom": 6, "magnetic_order": "none"}, "notes_on_the_results": {"notes": ["Every transition is moved up by 0.42 eV, which makes the least direct gap 3.50 eV, as in HSE06. The band gap in HSE06 is 3.22 eV, and without phonons nothing is absorbed between the two.", "The transition across r²SCAN+rVV10's least direct gap, at the zone-boundary point k = (0, 1, 0), is forbidden or nearly so: its Kane energy 2|p|²/m is under 0.01 eV. The first transition at that point whose mean Kane energy is 1 eV or more lies 0.50 eV higher.", "The polarisations' onsets lie close together: their spread, from where one reaches 1 per μm to where all do, is 0.04 eV.", "Up to 11 eV, the mean ε₂, smoothed by 0.1 eV, has peaks of 14 at 4.8 eV and 5.7 at 6.6 eV.", "Spin–orbit coupling, which is left out, narrows the least direct gap by 0.21 eV, and may move the onsets by as much."]}, "run_times": {"this_property": ["HSE06 single point with band energies (12 atoms, 3×3×3 k-mesh, bands at 7 k-points): 49 s on 16 vCPUs (Intel Xeon).", "r²SCAN+rVV10 single point with independent-particle optics (12 atoms, 60 k-points, 169 bands, k·p interpolation between the k-points): 2.1 min on 4 vCPUs (Intel Xeon).", "r²SCAN+rVV10 single point with independent-particle optics (12 atoms, 60 k-points, 1 k-point for the optics, 52 empty bands): 53 s on 4 vCPUs (Intel Xeon).", "Together these used 25 vCPU-minutes."]}}